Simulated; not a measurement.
{"material": "amorphous SiO₂/largely crystalline HfO₂ with an oxide layer of 75% Tb and 25% P", "family": "dipole layers between amorphous silica and largely crystalline hafnia", "design": {"dopant": "Tb", "codopant": "P", "share": 25}, "added_cations_1e14_per_cm2": {"P": 1.81, "Tb": 5.44}, "method": "Learned potentials made this structure. NEP89 quenched the two films, and PET-MAD relaxed them, and then, with every mass set to 25 u, melted the middle of the stack at 5000 K, held it at 3200 K for 4.5 ps, cooled it to 1400 K in 9 ps and then to 100 K, and relaxed it. r²SCAN in our DFT code at 500 eV (PAW, Γ point, dipole correction) then relaxed it for up to 12 steps, towards 0.12 eV/Å. Atoms tagged 0 stayed where the potentials put them, and those tagged 2 moved as one body. The undoped stacks' and crystalline oxides' values were calculated beforehand in our DFT code, with the same PAW files. A threshold shift is the vacuum step of a blank, which is the same stack with a layer of HfO₂, less this stack's. The learned potential is poor for open 4f shells, so it melted Y in place of Tb, and only the DFT relaxation tells the two apart. There Tb is trivalent, with its 4f electrons held in the core, so their levels are left out of the gap. In trials with P alone, no chain of bonds joined the silica to the hafnia in 3 of 16 cells. The shift of such a cell is that of two separate faces with the oxide between them, and not of a bonded gate stack.", "check_against_measurements": "This method missed its check: for six elements, differences between mean shifts were 0.32 V off, where 0.25 was allowed and predicting no change gives 0.44. That supports a large change's direction, and not its size. The other quantities are unchecked. No measured shift was compared for P. No measured shift was compared for Tb.", "limits": "There is no silicon channel, gate metal or fixed charge, and the layer was put at the interface by hand. The potentials have no explicit long-range electrostatics. PET-MAD's energies favour large dipoles more than r²SCAN's do, so it probably exaggerates differences between layers. The slab's free faces can set its gap. The melt's height is fixed by an assumed volume for each oxide, which the added thickness mostly repeats.", "note": "This is one small glass. Its step scatters from glass to glass by 0.6 to 1.2 V, depending on the layer, so only the mean of many is a prediction. A state's shares are as our DFT code divides it among the atoms, and another division would give other shares.", "caution": "Some of these results are doubtful; see the notes after them.", "zero_of_the_shifts": "The blank only adds HfO₂ to HfO₂, which should shift nothing, yet its vacuum step lies 0.26 ± 0.05 V from that of the stack with no layer, for an unknown cause. So the zero of these shifts is unsure by about that much, and those from the blank were mostly more negative than the measured ones.", "threshold_shift_of_all_cells_V": {"mean": -0.314, "standard_error": 0.079, "cells": 126, "mean_from_the_stack_with_no_layer": -0.048}, "r2SCAN": {"vacuum_step_hafnia_less_silica_eV": -0.322, "slab_gap_eV": 3.875, "highest_filled_state_shares": {"O": 0.95, "Si": 0.0, "Hf": 0.04, "P": 0.0, "Tb": 0.01}, "lowest_empty_state_shares": {"O": 0.6, "Si": 0.38, "Hf": 0.0, "P": 0.0, "Tb": 0.02}, "threshold_shift_V": -1.263, "largest_force_left_eV_per_angstrom": 0.103, "dopants": {"P": {"effective_coordination_number": 3.98, "oxygen_bond_angstrom": 1.546, "share_of_its_oxygens_on_Si": 0.0, "share_of_its_oxygens_on_Hf": 0.12}, "Tb": {"effective_coordination_number": 5.72, "oxygen_bond_angstrom": 2.31, "share_of_its_oxygens_on_Si": 0.32, "share_of_its_oxygens_on_Hf": 0.57}}, "Si_O_Si_bridges": 42, "oxygens_on_one_Si": 12, "O_O_bonds": 0}, "structure_from_the_learned_potentials": {"cell_angstrom": [10.5, 10.5, 29.0], "elements": "O O Si O O O O Si O O O Si O O O Si O Si Si O O O O O O O Si O Si Si O O O Si O O Si O Si O Si O O O O Si O O Si O Si O O O O Si O O Si O O Si Si O O Si Si O Si Si O O O Hf O Hf O Hf Hf Hf Hf Hf O O O O O Hf O O O O O O O Hf O Hf O Hf O Hf O O Hf O Hf O Hf O O O Hf O O O O Hf O O O O O Hf O Hf Hf O O O Hf O Hf O O O O Hf O Hf O O O O O O P Tb O O O P Tb Tb O O O O O Tb O O O Tb O Tb", "tags": "0111011001111001111101001101100101010000011001100000110001111011000011011112221212222212111212112221222111221211112221221212112112111111222221211111111111111111111111", "positions_angstrom": [[8.967, 6.445, 8.055], [8.543, 0.785, 15.826], [8.739, 3.404, 11.068], [3.895, 6.818, 9.532], [9.405, 0.626, 7.941], [7.319, 3.814, 11.736], [9.206, 4.663, 10.113], [9.169, 3.607, 6.186], [5.308, 5.463, 5.227], [4.693, 4.72, 11.708], [7.606, 8.757, 12.114], [7.861, 7.195, 11.729], [1.606, 8.495, 8.423], [7.286, 8.563, 7.819], [1.901, 3.538, 7.468], [7.208, 0.025, 15.263], [7.081, 0.208, 13.664], [1.523, 3.879, 8.994], [9.982, 1.337, 9.301], [3.416, 9.436, 9.732], [4.008, 9.13, 7.308], [4.461, 4.36, 9.009], [6.119, 5.39, 7.66], [0.86, 5.498, 8.728], [5.73, 0.031, 11.286], [6.087, 0.957, 16.029], [3.455, 10.267, 8.303], [7.281, 6.329, 16.873], [0.606, 9.015, 9.653], [6.698, 5.622, 6.108], [3.082, 10.198, 5.146], [8.777, 1.966, 10.207], [2.336, 0.606, 7.479], [6.376, 9.72, 12.548], [7.866, 4.524, 5.761], [9.887, 3.247, 12.212], [9.377, 0.523, 6.314], [7.292, 7.122, 5.752], [1.704, 3.716, 5.865], [3.676, 7.601, 5.012], [1.979, 0.696, 5.884], [0.404, 0.141, 10.082], [6.608, 6.313, 12.239], [3.804, 6.419, 7.192], [4.608, 0.813, 8.826], [4.168, 3.816, 10.497], [5.042, 2.49, 10.653], [8.884, 2.026, 5.862], [8.414, 7.812, 8.729], [9.402, 3.874, 7.771], [4.685, 5.792, 8.383], [0.396, 0.261, 5.737], [0.581, 2.564, 9.371], [2.787, 8.707, 14.536], [2.661, 4.949, 5.302], [9.754, 5.168, 8.676], [0.123, 4.007, 5.504], [2.017, 9.904, 18.315], [6.162, 4.773, 12.483], [2.494, 3.797, 10.326], [7.745, 7.25, 10.091], [7.172, 8.71, 6.185], [8.469, 5.219, 16.774], [3.15, 0.993, 11.29], [8.358, 9.813, 5.816], [4.127, 9.036, 5.691], [3.829, 6.07, 5.609], [2.122, 2.226, 5.309], [2.737, 7.966, 9.595], [4.59, 0.935, 10.529], [5.762, 9.239, 5.519], [9.616, 8.738, 9.19], [0.29, 1.858, 20.125], [5.669, 0.042, 19.869], [5.268, 8.903, 13.365], [3.824, 9.499, 22.453], [0.322, 5.618, 23.933], [2.071, 1.663, 23.556], [3.582, 8.621, 18.51], [7.319, 4.255, 22.463], [5.819, 6.281, 19.977], [2.072, 6.915, 23.561], [9.062, 5.666, 21.981], [7.324, 8.063, 23.988], [9.06, 0.415, 21.97], [0.322, 8.061, 23.984], [3.761, 9.734, 20.317], [0.321, 4.252, 22.458], [4.179, 1.495, 19.31], [6.957, 9.007, 15.874], [1.782, 1.891, 18.131], [5.574, 8.385, 22.172], [5.4, 2.908, 17.403], [2.07, 5.664, 21.978], [0.674, 7.029, 20.069], [9.511, 6.128, 19.764], [7.319, 2.81, 23.986], [7.321, 9.501, 22.453], [9.068, 3.139, 22.169], [7.755, 8.188, 17.814], [9.071, 8.385, 22.169], [0.32, 9.5, 22.455], [7.316, 0.368, 23.927], [0.281, 4.479, 20.303], [4.737, 8.509, 15.233], [8.926, 9.823, 18.138], [9.067, 1.664, 23.555], [5.57, 3.138, 22.172], [0.335, 3.285, 18.582], [5.573, 5.667, 21.98], [1.488, 5.086, 14.996], [3.947, 7.066, 19.993], [7.392, 2.056, 17.179], [0.544, 8.969, 15.583], [3.823, 0.365, 23.926], [2.073, 3.136, 22.166], [0.322, 2.808, 23.979], [9.194, 0.47, 19.848], [5.569, 0.416, 21.968], [3.822, 8.06, 23.984], [7.643, 7.098, 19.637], [2.072, 8.386, 22.169], [5.784, 8.797, 18.722], [5.573, 6.914, 23.566], [9.509, 5.584, 15.589], [5.317, 3.354, 19.385], [5.569, 1.661, 23.556], [4.189, 9.619, 16.816], [9.559, 7.203, 17.877], [0.313, 0.368, 23.926], [1.969, 0.659, 19.848], [6.868, 4.402, 20.316], [2.25, 5.861, 19.718], [6.833, 1.626, 19.16], [0.293, 9.879, 20.34], [5.295, 5.205, 18.432], [7.318, 5.618, 23.943], [9.07, 6.916, 23.565], [3.818, 2.808, 23.986], [3.822, 4.252, 22.46], [2.068, 0.413, 21.973], [2.462, 7.142, 17.962], [3.821, 5.618, 23.935], [3.749, 4.281, 20.337], [1.566, 2.956, 13.801], [9.199, 4.712, 18.188], [1.632, 9.683, 14.708], [0.095, 0.461, 16.81], [2.031, 0.439, 15.557], [1.071, 10.236, 13.396], [6.014, 4.443, 14.024], [1.726, 3.543, 15.226], [0.859, 6.65, 16.643], [5.428, 4.824, 16.079], [4.555, 6.734, 15.787], [0.586, 2.975, 16.12], [7.476, 9.872, 20.425], [9.302, 1.892, 18.105], [7.649, 3.846, 16.354], [1.336, 1.52, 12.132], [3.137, 3.301, 15.798], [1.47, 8.06, 10.72], [1.495, 4.884, 18.076], [10.116, 5.029, 13.541], [9.199, 6.553, 12.385], [3.695, 1.372, 16.943]]}, "structure_after_r2SCAN": {"cell_angstrom": [10.5, 10.5, 29.0], "elements": "O O Si O O O O Si O O O Si O O O Si O Si Si O O O O O O O Si O Si Si O O O Si O O Si O Si O Si O O O O Si O O Si O Si O O O O Si O O Si O O Si Si O O Si Si O Si Si O O O Hf O Hf O Hf Hf Hf Hf Hf O O O O O Hf O O O O O O O Hf O Hf O Hf O Hf O O Hf O Hf O Hf O O O Hf O O O O Hf O O O O O Hf O Hf Hf O O O Hf O Hf O O O O Hf O Hf O O O O O O P Tb O O O P Tb Tb O O O O O Tb O O O Tb O Tb", "tags": "0111011001111001111101001101100101010000011001100000110001111011000011011112221212222212111212112221222111221211112221221212112112111111222221211111111111111111111111", "positions_angstrom": [[8.967, 6.445, 8.055], [8.513, 1.278, 15.485], [8.718, 3.411, 11.04], [3.907, 6.822, 9.521], [9.405, 0.626, 7.941], [7.297, 3.867, 11.654], [9.209, 4.671, 10.102], [9.169, 3.607, 6.186], [5.308, 5.463, 5.227], [4.787, 4.937, 11.441], [7.719, 8.88, 11.991], [7.926, 7.303, 11.654], [1.591, 8.459, 8.425], [7.286, 8.563, 7.819], [1.901, 3.538, 7.468], [7.191, 0.477, 14.968], [7.112, 0.486, 13.362], [1.527, 3.896, 8.985], [9.986, 1.325, 9.3], [3.41, 9.433, 9.716], [4.008, 9.13, 7.308], [4.33, 4.329, 8.866], [6.119, 5.39, 7.66], [0.86, 5.498, 8.728], [5.859, 0.129, 11.059], [6.053, 1.433, 15.665], [3.455, 10.267, 8.303], [7.222, 6.851, 16.548], [0.61, 9.005, 9.668], [6.698, 5.622, 6.108], [3.082, 10.198, 5.146], [8.776, 1.978, 10.178], [2.336, 0.606, 7.479], [6.486, 9.869, 12.342], [7.866, 4.524, 5.761], [9.852, 3.287, 12.182], [9.377, 0.523, 6.314], [7.292, 7.122, 5.752], [1.704, 3.716, 5.865], [3.676, 7.601, 5.012], [1.979, 0.696, 5.884], [0.425, 0.139, 10.028], [6.763, 6.385, 12.306], [3.804, 6.419, 7.192], [4.608, 0.813, 8.826], [4.181, 3.882, 10.41], [5.078, 2.588, 10.6], [8.884, 2.026, 5.862], [8.414, 7.812, 8.729], [9.402, 3.874, 7.771], [4.685, 5.792, 8.383], [0.396, 0.261, 5.737], [0.608, 2.562, 9.406], [2.777, 9.194, 14.2], [2.661, 4.949, 5.302], [9.754, 5.168, 8.676], [0.123, 4.007, 5.504], [2.006, 10.536, 17.922], [6.17, 4.875, 12.36], [2.491, 3.817, 10.336], [7.651, 7.256, 10.038], [7.172, 8.71, 6.185], [8.391, 5.729, 16.466], [3.223, 1.07, 11.247], [8.358, 9.813, 5.816], [4.127, 9.036, 5.691], [3.829, 6.07, 5.609], [2.122, 2.226, 5.309], [2.739, 7.965, 9.598], [4.642, 1.024, 10.478], [5.762, 9.239, 5.519], [9.609, 8.714, 9.243], [0.226, 2.43, 19.785], [5.617, 0.564, 19.516], [5.349, 9.059, 13.109], [3.766, 10.066, 22.088], [0.264, 6.185, 23.568], [2.013, 2.229, 23.192], [3.506, 9.16, 18.182], [7.261, 4.822, 22.098], [5.737, 6.831, 19.615], [2.014, 7.482, 23.196], [9.004, 6.232, 21.617], [7.266, 8.63, 23.623], [9.001, 0.981, 21.605], [0.263, 8.628, 23.619], [3.69, 10.281, 19.96], [0.263, 4.819, 22.094], [4.12, 2.039, 18.992], [6.91, 9.484, 15.614], [1.714, 2.482, 17.77], [5.516, 8.952, 21.808], [5.363, 3.374, 17.094], [2.012, 6.231, 21.613], [0.588, 7.585, 19.765], [9.441, 6.683, 19.439], [7.261, 3.377, 23.621], [7.263, 10.068, 22.089], [9.01, 3.706, 21.805], [7.713, 8.716, 17.502], [9.012, 8.952, 21.805], [0.262, 10.067, 22.09], [7.258, 0.935, 23.563], [0.238, 5.043, 19.955], [4.695, 8.939, 14.962], [8.854, 10.382, 17.791], [9.009, 2.231, 23.191], [5.512, 3.705, 21.807], [0.255, 3.848, 18.26], [5.515, 6.234, 21.615], [1.519, 5.601, 14.672], [3.869, 7.604, 19.647], [7.334, 2.554, 16.832], [0.563, 9.462, 15.335], [3.765, 0.932, 23.562], [2.015, 3.702, 21.802], [0.264, 3.375, 23.614], [9.125, 1.032, 19.485], [5.51, 0.982, 21.603], [3.764, 8.626, 23.619], [7.576, 7.636, 19.314], [2.014, 8.952, 21.804], [5.712, 9.284, 18.411], [5.515, 7.481, 23.201], [9.462, 6.041, 15.297], [5.269, 3.886, 19.07], [5.511, 2.228, 23.192], [4.146, 10.123, 16.491], [9.507, 7.747, 17.542], [0.255, 0.934, 23.561], [1.91, 1.242, 19.498], [6.817, 4.95, 19.964], [2.16, 6.42, 19.375], [6.806, 2.138, 18.825], [0.242, 10.453, 19.952], [5.23, 5.708, 18.095], [7.26, 6.185, 23.579], [9.012, 7.482, 23.201], [3.76, 3.374, 23.621], [3.764, 4.818, 22.096], [2.01, 0.979, 21.609], [2.319, 7.731, 17.675], [3.763, 6.184, 23.57], [3.695, 4.832, 19.981], [1.734, 3.524, 13.423], [9.117, 5.25, 17.88], [1.606, 10.142, 14.389], [0.093, 1.018, 16.473], [2.012, 0.957, 15.136], [0.952, 10.585, 13.086], [5.816, 4.482, 13.838], [1.795, 4.069, 14.877], [0.792, 7.195, 16.27], [5.317, 5.267, 15.801], [4.421, 7.213, 15.584], [0.581, 3.474, 15.639], [7.421, 10.407, 20.063], [9.254, 2.455, 17.733], [7.585, 4.355, 16.045], [1.392, 1.892, 11.932], [3.162, 3.835, 15.521], [1.491, 8.065, 10.729], [1.413, 5.439, 17.718], [10.132, 5.2, 13.375], [9.351, 6.747, 12.148], [3.649, 1.851, 16.637]]}, "notes_on_the_results": {"known_limit": "Where our DFT code holds a lanthanide's 4f shell in the core, it uses pslibrary's PAW files with an added f projector. That projector was set by agreement with VASP, so a repeat in VASP isn't wholly independent. "}, "run_times": ["melt and quench of 2 cells with the learned potential PET-MAD, 64 runs (166 atoms): 2,420 to 5,360 s each on 4 vCPUs (AMD EPYC, Intel Xeon).", "r²SCAN relaxation in our DFT code, 128 runs (166 atoms): 146 to 1,028 s each on 16 vCPUs (AMD EPYC, Intel Xeon).", "HSE06 single point in our DFT code, 4 runs (166 atoms): 544 to 955 s each on 16 vCPUs (AMD EPYC, Intel Xeon)."]}